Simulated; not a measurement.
{"formula": "LaMoN3", "space_group": "R3c", "property": "orbital make-up of the electronic states", "method": {"name": "r²SCAN, with Löwdin's projections of the states", "program": "our DFT code", "known_error": "In our tests on 61 crystals, our DFT code and VASP agreed within 0.05 eV on a centre and 1 point on a share nine times in ten, but another choice of orbitals often changes a share by 10 to 60% of itself, and typically moves a centre by 0.1 eV, or by 0.3 for an early metal's d and 0.7 for a metal's p."}, "notes": ["Our DFT code projects the states on free atoms' orbitals, made orthogonal by Löwdin's method, and our own script averages over energy, so counts and shares are approximate.", "A shell's centre is the mean energy of the middle 80% of its filled states, over all its element's atoms, and its marks are the means around their 10% and 90% points. Its count includes its share of the bonds, so a formally empty shell has one too.", "What a shell has below the lowest energy that is counted, as in the 2s bands of N, O and F, is left out, so its count can be short.", "Energies are from the valence-band top, and states are counted down to −12 eV. A shell may have gaps between its marks, so its centre is a mean and needn't be a level. Weight in a distant band can pull a mark far out, and the centre too.", "The shares of the highest filled and the lowest empty state are means over any states that are degenerate with them. Those within 0.3 eV can differ, since a flatter band nearby can outweigh that state.", "The rest of the states lies in shells that aren't named, such as most elements' outer s, or in no orbital, as between the atoms. Most metals' empty p shells aren't projected on, so their neighbours' counts and shares take in part of that weight.", "The d shell of La is wide enough to take in part of the neighbours' states, so its weight in the filled states can be too high.", "The f shell of La is empty in the free atom, so its count is mixed in from other states, and its weight in the filled states depends much on the projection.", "r²SCAN puts the empty f levels of La too low, so their share of the lowest empty states can be too high.", "The remaining notes are on the crystal's structure and ground state.", "The gap in r²SCAN is typically 20 to 30% too narrow, by our tests."], "values": {"filled_shells": {"La 5d": {"electrons_per_atom": 1.2, "centre_eV": -3.02, "lower_mark_eV": -4.9, "upper_mark_eV": -0.9}, "La 4f": {"electrons_per_atom": 0.2, "centre_eV": -1.78, "lower_mark_eV": -4.0, "upper_mark_eV": -0.5}, "Mo 4d": {"electrons_per_atom": 3.7, "centre_eV": -4.11, "lower_mark_eV": -5.3, "upper_mark_eV": -2.1}, "N 2p": {"electrons_per_atom": 3.9, "centre_eV": -2.66, "lower_mark_eV": -5.0, "upper_mark_eV": -0.6}}, "shares_within_0.3_eV_of_the_valence_band_top_percent": {"N 2p": 86, "La 5d": 6, "La 4f": 3, "Mo 4d": 2, "the rest": 3}, "shares_within_0.3_eV_of_the_conduction_band_bottom_percent": {"Mo 4d": 54, "N 2p": 26, "La 5d": 10, "La 4f": 5, "the rest": 6}, "shares_of_the_highest_filled_state_percent": {"N 2p": 88, "La 5d": 6, "La 4f": 3, "Mo 4d": 1, "the rest": 2}, "shares_of_the_lowest_empty_state_percent": {"Mo 4d": 56, "N 2p": 22, "La 5d": 11, "La 4f": 4, "the rest": 7}}, "structure": {"cell": {"a": 5.694, "c": 14.031}, "sites": [["La", "6a", 0, 0, 0], ["Mo", "6a", 0, 0, 0.247], ["N", "18b", 0.1147, 0.335, 0.3561]], "relaxed_in": "r²SCAN", "starting_structure": "a calculated one from the Materials Project"}, "ground_state": {"method": "r²SCAN", "program": "our DFT code", "energy_above_hull_meV_per_atom": 0, "magnetic_order": "none"}, "run_times": {"this_property": ["Our DFT code, r²SCAN single point with density of states (10 atoms, 6×6×6 k-mesh, 12×12×12 k-mesh for the density of states): 16 s on 16 vCPUs (AMD EPYC)."]}}